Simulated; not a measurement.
{"formula": "Ti4AuC2P", "space_group": "P-6m2", "property": "electric field gradients and quadrupole couplings", "method": {"name": "r²SCAN", "program": "dft", "known_error": "These runs use's own PAW data, which differ from the ground state's."}, "notes": ["The gradients are for atoms at rest. Vzz is the tensor's principal value of largest size. A coupling is the size of eQVzz/h, for the isotope's tabulated quadrupole moment Q (Stone, IAEA, INDC(NDS)-0833, 2021). A site's number counts its element's sites in the structure's order.", "Spin–orbit coupling is left out, which can move the gradients at and beside Au. In our tests it moved some heavy elements' by next to nothing, and Bi's in Bi₂Se₃ by over half."], "caution": "Some of these results are doubtful; see the notes after them.", "structure": {"cell": {"a": 3.131, "c": 12.476}, "sites": [["Ti", "2g", 0, 0, 0.3621], ["Ti", "2h", "1/3", "2/3", 0.1757], ["Au", "1a", 0, 0, 0], ["C", "2i", "2/3", "1/3", 0.2666], ["P", "1d", "1/3", "2/3", 0.5]], "relaxed_in": "r²SCAN", "starting_structure": "a calculated one from the Open Quantum Materials Database"}, "values": {"sites": {"Ti1": {"Vzz_1e21_V_per_m2": -0.58, "asymmetry": 0.0, "isotope": "49Ti", "quadrupole_coupling_size_MHz": 3.44, "highest_NQR_line_MHz": 0.737}, "Ti2": {"Vzz_1e21_V_per_m2": 1.63, "asymmetry": 0.0, "isotope": "49Ti", "quadrupole_coupling_size_MHz": 9.75, "highest_NQR_line_MHz": 2.09}, "Au": {"Vzz_1e21_V_per_m2": -30.3, "asymmetry": 0.0, "Vzz_axis": "along c", "isotope": "197Au", "quadrupole_coupling_size_MHz": 401, "highest_NQR_line_MHz": 200}, "C": {"Vzz_1e21_V_per_m2": 0.12, "asymmetry": 0.0}, "P": {"Vzz_1e21_V_per_m2": -3.67, "asymmetry": 0.0}}}, "ground_state": {"method": "r²SCAN", "program": "dft", "energy_above_hull_meV_per_atom": 77, "magnetic_order": "none"}, "notes_on_the_results": {"notes": ["By Löwdin's projections in the DFT code, Au's d orbitals hold 9.62 electrons, and dxy + dx²−y² − (dxz + dyz)/2 − dz² is +0.06, with z along the axis of Vzz. These counts move charge from anions to cations, so they compare only between sites with like neighbours, and to about 0.03 electron. A positive imbalance makes Vzz more positive, but uneven p orbitals, which aren't counted, often outweigh it.", "The gradient at Au is less sure than the known error says. Those of linear gold(I) were 11 to 38% too small, and those of square-planar gold(III) up to 1.9 mm/s off, most of all where the measured one is near zero.", "At Ti1, Ti2, C and P, a coarser mesh of k-points may change the gradient by up to a quarter, or by 0.04 × 10²¹ V/m² where it is small."]}, "run_times": {"this_property": ["r²SCAN single point with electric field gradients (8 atoms, 4,732 k-points): 48 s on 4 vCPUs (Intel Xeon).", "r²SCAN single point with electric field gradients on a coarser k-mesh as a check (8 atoms, 2,000 k-points): 41 s on 4 vCPUs (Intel Xeon).", "r²SCAN single point (8 atoms, 1,024 k-points): 21 s on 4 vCPUs (AMD EPYC).", "Together these used 7.3 vCPU-minutes."]}}